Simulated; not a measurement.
{"material": "amorphous Ta₄₆Ti₃₈Ge₁₆ oxide", "family": "optical oxide films and glasses", "design": {"base": "Ta", "second": "Ge", "second_percent": 16, "third": "Ti", "third_percent": 38, "fourth": null, "fourth_percent": 0}, "nominal_atomic_percent": {"Ge": 4.95, "O": 69.04, "Ta": 14.24, "Ti": 11.76}, "method": "One cell of this glass, which learned potentials quenched from the melt and DFT then relaxed. One cell's values scatter about the glass's. Springs kept the hot anions from pairing. So fast a quench leaves more disorder than a real glass has, and the composition may really crystallise or unmix. VASP then calculated the cells in r²SCAN+rVV10 at one k-point, without spin. A cell counts as relaxed if no force is over 0.15 eV/Å. A learned potential proposes how the ions follow a strain or a field, and directions in which it slides are pinned. That can leave one cell's modulus a fifth too high. The moduli are Voigt's averages, an upper bound. Neighbours are counted within 1.32 times the cation's usual distance to its three nearest anions, and their means are over the cations. The mean bond length averages each kind of bond's median. The formation energy is from the elements' crystals and molecules, whose runs had their own cutoff and k-meshes, with no correction. The electrons' responses are plain r²SCAN's. The spectrum is of independent electrons on a finer mesh, with the empty bands raised by HSE06's shift. Tauc's line is fitted where α is 30,000 to 200,000 per cm, and no gap is given where it ends well below the cells' lowest transitions. The index is at 633 nm, from ε∞ in a finite field, with that spectrum's dispersion.", "check_against_measurements": {"summary": "Against measurements on dense films and bulk glasses of oxides and oxynitrides, this method's mean error, and its root-mean-square error in a change, were: density 1% low and 5% (45 cases); Young's modulus 18% low and 21% (29 cases); index 1% high and 3% (34 cases); dielectric constant κ 3% low and 37% (76 cases); Tauc gap 13% low and 23% (31 cases, and 1 with no value). Over amorphous materials of all sorts, they were 1% high and 2% for 50 bond lengths, and 1% high and 13% for 53 coordination numbers. No formation energy or thermal conductivity was compared.", "properties": {"density": {"bar": "met", "least_change_taken_as_resolved": "12%"}, "Young's modulus": {"bar": "missed, with an error in a change of 21% (23% among films), against a bar of 11% and 64% for predicting no change", "least_change_taken_as_resolved": "26%"}, "refractive index": {"bar": "missed, with an error in a change of 4.1% among films, against a bar of 3.5% and 19% for predicting no change", "least_change_taken_as_resolved": "7%"}, "dielectric constant κ": {"bar": "missed, with an error in a change of 37% (45% among films), against a bar of 15% and 90% for predicting no change", "least_change_taken_as_resolved": "57%"}, "Tauc gap": {"bar": "missed, with an error in a change of 23%, against a bar of 9% and 39% for predicting no change", "least_change_taken_as_resolved": "26%"}, "mean bond length": {"bar": "missed, with an error in a change of 2.7% among films, against a bar of 2% and 22% for predicting no change", "least_change_taken_as_resolved": "4%"}, "mean coordination number": {"bar": "missed, with an error in a change of 13% (15% among films), against a bar of 10% and 69% for predicting no change", "least_change_taken_as_resolved": "17%"}}}, "atoms_in_the_cell": {"Ge": 5, "O": 69, "Ta": 14, "Ti": 12}, "density_g_per_cm3": 5.522, "youngs_modulus_gpa": 97.201, "mean_coordination": 5.258, "mean_bond_length_angstrom": 1.923, "formation_energy_ev_per_atom": -2.919, "bulk_modulus_gpa": 70.803, "shear_modulus_gpa": 38.232, "failures": [], "structure_from_the_learned_potential": {"cubic_cell_side_angstrom": 11.132, "positions_angstrom": {"Ge": [[5.77, 0.188, 7.355], [10.846, 2.045, 9.241], [6.184, 0.783, 4.233], [2.571, 2.537, 10.21], [7.226, 6.124, 2.039]], "O": [[4.563, 9.329, 4.958], [4.499, 4.455, 7.253], [4.909, 6.689, 5.71], [9.173, 9.113, 9.364], [5.819, 4.078, 9.889], [9.835, 5.695, 7.933], [8.5, 3.81, 10.472], [2.008, 8.601, 5.068], [10.471, 2.999, 3.644], [2.248, 5.62, 1.3], [1.106, 7.553, 10.946], [8.207, 3.149, 1.772], [2.17, 2.405, 3.093], [10.861, 9.954, 6.152], [6.811, 10.762, 8.611], [1.625, 5.799, 8.626], [2.484, 3.062, 5.841], [7.332, 2.122, 4.16], [7.635, 6.118, 9.469], [9.597, 0.379, 4.282], [0.717, 7.428, 2.68], [5.203, 8.6, 2.353], [1.481, 4.992, 3.88], [8.919, 0.579, 1.904], [0.157, 7.886, 7.733], [5.148, 10.535, 0.518], [2.865, 1.969, 8.593], [11.122, 4.808, 10.646], [2.759, 0.1, 6.328], [9.198, 10.976, 7.671], [4.58, 1.296, 3.784], [0.668, 1.484, 5.418], [3.38, 8.978, 10.125], [8.803, 8.07, 6.438], [0.51, 10.304, 2.432], [4.511, 6.729, 0.571], [7.321, 1.333, 10.653], [7.455, 3.988, 7.523], [5.82, 1.939, 1.442], [10.056, 9.032, 1.062], [5.818, 8.265, 10.165], [4.77, 6.544, 8.792], [4.598, 10.064, 7.634], [2.766, 9.089, 1.446], [6.602, 5.01, 0.799], [2.18, 6.097, 6.105], [3.286, 8.042, 7.418], [3.306, 1.771, 0.482], [7.115, 7.843, 4.475], [5.755, 6.103, 2.995], [9.827, 0.903, 10.045], [3.409, 6.884, 3.501], [8.653, 6.182, 2.982], [4.252, 3.995, 2.302], [9.208, 2.277, 6.184], [9.549, 8.738, 3.725], [6.47, 0.037, 5.77], [8.697, 5.353, 5.468], [0.044, 4.327, 6.205], [0.879, 2.222, 10.5], [0.36, 1.254, 7.796], [10.049, 3.442, 8.595], [5.458, 1.84, 7.68], [7.318, 7.382, 0.786], [6.679, 10.842, 2.94], [9.656, 6.731, 10.746], [2.875, 4.241, 10.339], [7.811, 10.047, 0.087], [10.945, 6.838, 5.228]], "Ta": [[8.394, 10.94, 9.56], [1.565, 5.663, 10.61], [8.913, 2.085, 3.116], [1.562, 6.928, 4.33], [1.137, 3.269, 4.473], [8.928, 7.175, 4.694], [10.267, 0.608, 6.117], [6.683, 0.217, 1.081], [3.87, 2.228, 2.237], [6.029, 6.268, 10.311], [0.488, 6.12, 7.162], [5.297, 7.794, 4.082], [9.21, 4.07, 6.752], [0.961, 8.663, 1.356]], "Ti": [[5.784, 3.573, 8.1], [2.098, 1.642, 6.915], [4.456, 8.567, 8.868], [8.837, 8.237, 11.081], [7.11, 3.188, 0.21], [9.888, 9.038, 7.441], [9.911, 10.238, 2.792], [3.894, 6.167, 7.029], [4.45, 8.795, 0.667], [3.862, 5.792, 2.04], [3.232, 9.473, 6.157], [9.403, 5.188, 9.735]]}}, "structure_relaxed_by_dft": {"cubic_cell_side_angstrom": 11.122, "positions_angstrom": {"Ge": [[5.751, 0.185, 7.321], [10.86, 2.029, 9.238], [6.182, 0.749, 4.247], [2.606, 2.549, 10.197], [7.22, 6.088, 2.029]], "O": [[4.565, 9.31, 4.964], [4.466, 4.468, 7.307], [4.875, 6.665, 5.729], [9.132, 9.098, 9.344], [5.835, 3.924, 9.888], [9.831, 5.676, 7.936], [8.521, 3.809, 10.502], [1.987, 8.606, 5.036], [10.471, 3.007, 3.628], [2.236, 5.603, 1.297], [1.117, 7.55, 10.924], [8.156, 3.202, 1.81], [2.175, 2.395, 3.072], [10.859, 9.941, 6.154], [6.783, 10.841, 8.621], [1.711, 5.815, 8.574], [2.502, 3.08, 5.823], [7.31, 2.109, 4.178], [7.608, 6.084, 9.449], [9.59, 0.404, 4.285], [0.703, 7.42, 2.649], [5.172, 8.567, 2.371], [1.469, 4.99, 3.856], [8.867, 0.603, 1.914], [0.149, 7.87, 7.752], [5.15, 10.522, 0.552], [2.89, 1.986, 8.574], [0.036, 4.825, 10.569], [2.783, 0.118, 6.283], [9.185, 10.986, 7.666], [4.58, 1.287, 3.803], [0.685, 1.494, 5.406], [3.359, 8.98, 10.12], [8.796, 8.055, 6.443], [0.492, 10.296, 2.465], [4.482, 6.733, 0.561], [7.356, 1.333, 10.665], [7.439, 3.97, 7.524], [5.835, 1.925, 1.458], [10.05, 9.052, 1.035], [5.82, 8.294, 10.15], [4.734, 6.552, 8.819], [4.579, 10.061, 7.631], [2.743, 9.102, 1.455], [6.563, 5.015, 0.764], [2.169, 6.105, 6.068], [3.253, 8.05, 7.412], [3.338, 1.762, 0.471], [7.11, 7.813, 4.501], [5.759, 6.082, 3.005], [9.867, 0.862, 10.048], [3.406, 6.862, 3.505], [8.661, 6.182, 2.965], [4.258, 3.988, 2.308], [9.198, 2.269, 6.167], [9.531, 8.74, 3.723], [6.506, 11.092, 5.765], [8.691, 5.345, 5.463], [0.044, 4.325, 6.209], [0.908, 2.242, 10.492], [0.382, 1.25, 7.775], [10.016, 3.4, 8.584], [5.395, 1.852, 7.514], [7.301, 7.373, 0.784], [6.666, 10.781, 2.958], [9.631, 6.719, 10.756], [2.927, 4.254, 10.332], [7.795, 10.031, 0.087], [10.931, 6.832, 5.233]], "Ta": [[8.389, 10.946, 9.549], [1.61, 5.686, 10.57], [8.884, 2.122, 3.119], [1.556, 6.918, 4.3], [1.145, 3.253, 4.438], [8.929, 7.154, 4.69], [10.276, 0.616, 6.126], [6.705, 0.207, 1.113], [3.897, 2.212, 2.238], [6.021, 6.328, 10.308], [0.49, 6.102, 7.145], [5.289, 7.749, 4.115], [9.196, 4.055, 6.756], [0.932, 8.68, 1.343]], "Ti": [[5.765, 3.537, 8.082], [2.13, 1.658, 6.891], [4.43, 8.576, 8.861], [8.823, 8.239, 11.065], [7.083, 3.181, 0.18], [9.885, 9.02, 7.436], [9.886, 10.257, 2.827], [3.839, 6.158, 7.059], [4.429, 8.806, 0.709], [3.849, 5.778, 2.032], [3.204, 9.463, 6.13], [9.399, 5.181, 9.739]]}}, "run_times": ["melt and quench on the learned potential PET-MAD-S 1.6 (with VASP's single points, to correct its pressure), 6 runs (97 to 100 atoms): 6,905 to 25,436 s each on 4 vCPUs (AMD EPYC, Intel Xeon).", "r²SCAN+rVV10 relaxation in VASP, 6 runs (97 to 100 atoms): 609 to 13,563 s each on 16 vCPUs (AMD EPYC, Intel Xeon).", "r²SCAN response to a field in VASP, 4 runs (97 to 100 atoms): 1,129 to 2,723 s each on 16 vCPUs (AMD EPYC, Intel Xeon).", "r²SCAN+rVV10 force constants in VASP, 4 runs (97 to 100 atoms): 1,003 to 1,901 s each on 16 vCPUs (AMD EPYC, Intel Xeon).", "r²SCAN+rVV10 elastic constants in VASP, 6 runs (97 to 100 atoms): 1,782 to 2,396 s each on 16 vCPUs (AMD EPYC, Intel Xeon).", "HSE06 levels in VASP, 4 runs (97 to 100 atoms): 201 to 414 s each on 16 vCPUs (AMD EPYC, Intel Xeon).", "r²SCAN optical spectrum in VASP, 4 runs (97 to 100 atoms): 564 to 990 s each on 16 vCPUs (AMD EPYC, Intel Xeon)."]}